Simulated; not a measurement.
{"formula": "Tl3Y2BiSe6", "space_group": "C2/m", "property": "refractive index and optical absorption", "method": {"name": "r²SCAN+rVV10 by independent particles, moved to HSE06's gap, without excitons, local fields, phonons or spin–orbit coupling", "program": "dft", "known_error": "In our tests on 54 crystals with direct gaps over 1.2 eV, it missed the refractive index measured below the gap by 3% on average, while Abbe numbers were about a quarter too high, and absorption near the edge was often only half the measured."}, "notes": ["If p, d or f levels of Tl and Bi form a band edge, spin–orbit coupling mixes them, which can brighten a weak or forbidden transition, though not one that parity forbids, and can shrink the spread between polarisations.", "The onsets share the error of HSE06's gap. In our tests on 56 compounds of Tl, Pb or Bi, HSE06 without spin–orbit coupling missed the measured gap by 0.5 eV on average, and was usually too wide.", "Coordinates of k are in the reciprocal axes of the conventional cell.", "The remaining notes are on the crystal's structure and ground state.", "Without spin–orbit coupling, the gap in r²SCAN+rVV10 of a compound of Pb, Bi or Po can be far wider than the real one, as it is in PbTe and Bi₂Te₃.", "With spin–orbit coupling a gap in r²SCAN+rVV10 is usually too narrow, so it needn't be nearer the real one than the gap without."], "caution": "Some of these results are doubtful; see the notes after them.", "values": {"refractive_index_at_long_wavelengths": 3.05, "electronic_permittivity": 9.32, "refractive_index_at_589_nm": 3.64, "refractive_index_at_589_nm_by_polarisation": {"along b": 3.55, "nearly perpendicular to the bc plane": 3.62, "at 5° from c": 3.75}, "birefringence_at_long_wavelengths": 0.088, "birefringence_at_589_nm": 0.199, "abbe_number": null, "onset_of_direct_absorption_at_1_per_μm_eV": 2.17, "onset_above_band_gap_eV": 1.02, "onset_of_direct_absorption_at_10_per_μm_eV": 2.55, "direct_absorption_at_589_nm_per_μm": 0.5, "efficiency_of_an_ideal_solar_cell_0.5_μm_thick_by_direct_absorption_percent": 8.9}, "structure": {"cell": {"a": 7.239, "b": 12.542, "c": 8.015, "beta": 107.5}, "sites": [["Tl", "2a", 0, 0, 0], ["Tl", "4g", 0, 0.3343, 0], ["Y", "4h", 0, 0.1668, 0.5], ["Bi", "2d", 0, 0.5, 0.5], ["Se", "4i", 0.229, 0, 0.7091], ["Se", "8j", 0.2402, 0.3297, 0.7097]], "relaxed_in": "r²SCAN+rVV10", "starting_structure": "a calculated one from the Alexandria database"}, "ground_state": {"method": "r²SCAN+rVV10", "program": "dft", "energy_above_hull_meV_per_atom": 2, "magnetic_order": "none"}, "notes_on_the_results": {"notes": ["Every transition is moved up by 0.27 eV, which makes the least direct gap 2.05 eV, as in HSE06. The band gap in HSE06 is 1.15 eV, and without phonons nothing is absorbed between the two.", "The transition across r²SCAN+rVV10's least direct gap, at the zone-boundary point k = (0, 0, 0.5), is forbidden or nearly so: its Kane energy 2|p|²/m is under 0.01 eV. The first transition at that point whose mean Kane energy is 1 eV or more lies 0.67 eV higher.", "Some polarisation reaches 1 per μm at 2.09 eV, and at 2.21 eV all of them do, a spread of 0.12 eV. The first polarisation lies nearly perpendicular to the ab plane and the last along b, 90° apart.", "Up to 9 eV, the mean ε₂, smoothed by 0.1 eV, has a peak of 17 at 3.9 eV.", "Light of 589 nm lies above the direct gap, so the index there is the real part of a complex one, which we haven't tested and which can change fast with the wavelength. The mean index rises by 0.5964 from 656 to 486 nm, for an Abbe number of 4.4, which doesn't count, since the crystal absorbs at or near those wavelengths.", "Sunlight (AM1.5G) offers 42.6 mA/cm² above the band gap of 1.15 eV, of which a film 500 nm thick on a mirror, with no reflection at its front, absorbs 11.7 by direct transitions. With only the radiative loss of a perfect absorber with that gap, a film's efficiency would be 8.9%. With so indirect a gap a real film also absorbs with a phonon's help, as silicon does, and could be far more efficient.", "Spin–orbit coupling, which is left out, narrows the least direct gap by 0.59 eV, and may move the onsets by as much. The absorption at 589 nm could then be much stronger. A solar cell's efficiency could be far from this one."]}, "run_times": {"this_property": ["HSE06 single point with band energies (12 atoms, 45 k-points, bands at 4 k-points): 68 s on 16 vCPUs (Intel Xeon).", "r²SCAN+rVV10 single point with independent-particle optics (12 atoms, 48 k-points, 158 bands, k·p interpolation between the k-points): 3.6 min on 4 vCPUs (Intel Xeon).", "r²SCAN+rVV10 single point with independent-particle optics (12 atoms, 48 k-points, 1 k-point for the optics, 33 empty bands): 62 s on 4 vCPUs (Intel Xeon).", "Together these used 37 vCPU-minutes."]}}